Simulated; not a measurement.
{"formula": "GeSe2", "space_group": "I-42d", "property": "band gap under pressure", "method": {"name": "r²SCAN+rVV10, from cells of slightly less and more volume with the shape and atoms relaxed, at 0 K", "program": "dft", "known_error": "In our tests of r²SCAN on nine mostly stiff crystals without moments, the gap's dE/d ln V was on average 1.0 eV from the measured one and its dE/dP 7 meV per GPa, though a soft crystal's error per GPa can be many times that."}, "notes": ["The remaining notes are on the crystal's structure and ground state.", "The gap in r²SCAN+rVV10 is typically 20 to 30% too narrow, by our tests."], "caution": "Some of these results are doubtful; see the notes after them.", "structure": {"cell": {"a": 5.798, "c": 9.629}, "sites": [["Ge", "4a", 0, 0, 0], ["Se", "8d", 0.2474, 0.25, 0.125]], "relaxed_in": "r²SCAN+rVV10", "starting_structure": "a calculated one from the Materials Project"}, "values": {"gap_slope_with_pressure_meV_per_GPa": -188, "gap_slope_with_log_volume_eV": 3.86, "least_direct_gap_slope_with_log_volume_eV": 0.87, "hydrostatic_bulk_modulus_GPa": 20.5}, "ground_state": {"method": "r²SCAN+rVV10", "program": "dft", "energy_above_hull_meV_per_atom": 0, "band_gap_eV": 1.8, "magnetic_order": "none"}, "notes_on_the_results": {"notes": ["With 2% less and more volume (steps of 0.02 in ln V), and the shape and atoms relaxed, the pressure changes by +0.42 and −0.40 GPa, which is a bulk modulus of 20.5 GPa. Each 1% of volume changes a by 0.66% and c by −0.32%.", "The r²SCAN+rVV10 gap changes by −81 meV when squeezed and by +74 meV when stretched, so dE/d ln V is 3.86 eV and dE/dP is −188.4 meV per GPa.", "The least direct gap changes by −20 meV when squeezed and by +15 meV when stretched, so its dE/d ln V is 0.87 eV and its dE/dP is −42.5 meV per GPa.", "A slope of under 1 eV in the volume is within the method's error, so even its sign is unsure."]}, "run_times": {"this_property": ["r²SCAN+rVV10 relaxation in a fixed cell, 7 runs (6 atoms, 245 k-points): from 38 s (1 step) to 75 s (3 steps) on 4 vCPUs, summing to 6.2 min.", "r²SCAN+rVV10 single point with band energies, 3 runs (6 atoms, 75 k-points, bands at 39 k-points): 26 to 28 s each on 4 vCPUs (AMD EPYC), summing to 81 s.", "Together these used 30 vCPU-minutes."]}}